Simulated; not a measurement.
{"formula": "EuMnSbF", "space_group": "P4/nmm", "property": "electronic permittivity and Born charges", "method": {"name": "HSE06 perturbation theory, with the ions held, on the structure from r²SCAN, in its magnetic order and averaged over that order's domains", "program": "dft", "known_error": "In our tests of HSE06 on 15 magnetic insulators, beside four in which it gave no value or didn't finish, the electronic permittivity was typically 6% from the measured one, and no crystal's mean error was much over 10%, except in two compounds of Eu, whose values were 20 and 51% too high."}, "notes": ["The indices and the reflectance, at normal incidence, hold well below the gap and above the vibrations, and the polarisability is by Clausius and Mossotti's relation. A single permittivity is a mean over directions, and the single index and the reflectance follow from the mean electronic permittivity. The principal indices are listed lowest first, and the birefringence is their spread.", "Tensors have x along a and y in the plane of a and b, and a Born tensor is that of the atom at its site's listed position, with a row for each direction of the field.", "The structure's stability wasn't tested in HSE06.", "The remaining notes are on the crystal's structure and ground state.", "r²SCAN can make the volume of a compound of divalent Eu 5% too small.", "r²SCAN puts europium's filled 4f states too high, so the real gap may be much wider than r²SCAN's.", "With spin–orbit coupling a gap in r²SCAN is usually too narrow, so it needn't be nearer the real one than the gap without.", "r²SCAN can choose the wrong magnetic order, or give one to a crystal that really has none."], "caution": "Some of these results are doubtful; see the notes after them.", "values": {"electronic_permittivity": 7.56, "refractive_index": 2.75, "principal_refractive_indices": [2.367, 2.921, 2.921], "birefringence": 0.554, "reflectance_below_the_gap": 0.218, "electronic_polarisability_Å3_per_formula_unit": 14.0, "electronic_permittivity_tensor": [[8.53, 0, 0], [0, 8.53, 0], [0, 0, 5.6]], "born_charges_e": [{"site": "Eu", "mean": 3.03, "tensor": [[2.74, 0, 0], [0, 2.74, 0], [0, 0, 3.63]]}, {"site": "Mn", "mean": 0.97, "tensor": [[1.27, 0, 0], [0, 1.27, 0], [0, 0, 0.38]]}, {"site": "Sb", "mean": -2.05, "tensor": [[-2.45, 0, 0], [0, -2.45, 0], [0, 0, -1.25]]}, {"site": "F", "mean": -1.95, "tensor": [[-1.55, 0, 0], [0, -1.55, 0], [0, 0, -2.76]]}]}, "structure": {"origin_choice": 2, "cell": {"a": 4.276, "c": 9.355}, "sites": [["Eu", "2c", 0.25, 0.25, 0.3578], ["Mn", "2a", 0.75, 0.25, 0], ["Sb", "2c", 0.25, 0.25, 0.818], ["F", "2b", 0.75, 0.25, 0.5]], "relaxed_in": "r²SCAN", "starting_structure": "a measured one from the Crystallography Open Database"}, "ground_state": {"method": "r²SCAN", "program": "dft", "energy_above_hull_meV_per_atom": 0, "magnetic_order": "antiferromagnetic", "kind_of_order_is_decided_in_this_method": false}, "notes_on_the_results": {"notes": ["Where the gap without exact exchange is narrow or closed, as it is here, HSE06's electronic permittivity can be far off.", "Spin–orbit coupling closes the gap in r²SCAN, so these values, which leave it out, may be far off.", "The remaining notes are on the crystal's structure and ground state.", "The magnetic order is undecided, since the lowest states are too close to rank with confidence.", "In its magnetic order, a distortion strains the crystal by up to 0.2%, which is averaged out in the structure that is given."]}, "run_times": {"this_property": ["HSE06 single point (8 atoms, 48 k-points, spin-polarised): 42 s on 16 vCPUs (AMD EPYC).", "HSE06 DFPT permittivity and Born charges with their ground state (8 atoms, 48 k-points, 576-point k-mesh for the field's response in a reduced basis, 864-point k-mesh for the sum of the electric susceptibility, 18-point k-mesh for the exact exchange in that response, spin-polarised): 54 min on 32 vCPUs (Intel Xeon).", "Together these used 29 vCPU-hours."]}}